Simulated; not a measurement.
{"formula": "Ra2ZnIrO6", "space_group": "Fm-3m", "property": "Mössbauer parameters", "of": {"nucleus": "193Ir"}, "method": {"name": "r²SCAN", "program": "dft", "known_error": "These runs use the DFT code's usual PAW data, as the ground state did."}, "notes": ["The hyperfine field rests on the calculated magnetic order, leaves out its orbital and dipolar parts, which can be as large, and isn't given as a value. It has hardly been tested at this nucleus, and may be several times off.", "Spin–orbit coupling is left out, which can move the gradients at and beside Ir. In our tests it moved some heavy elements' by next to nothing, and Bi's in Bi₂Se₃ by over half.", "The gradients are those of the magnetic state, whose order, uneven filling of the orbitals or slight distortion can give a site a gradient or an asymmetry that the structure's symmetry forbids.", "The gradient at Ir depends on how its open d shell is filled, which spin–orbit coupling, left out here, can change. In our tests on four salts of Fe with nearly degenerate d orbitals, the splittings were mostly 1.6 to 3 times too large.", "The remaining notes are on the crystal's structure and ground state.", "Nearly all the compounds of Ra from which the hull is built are copies of like elements' compounds, so a missing competing phase is likelier than usual.", "With spin–orbit coupling a gap in r²SCAN is usually too narrow, so it needn't be nearer the real one than the gap without.", "The magnetic orders were compared without spin–orbit coupling, which is strong on Ir, and can change which is lowest.", "r²SCAN can choose the wrong magnetic order, or give one to a crystal that really has none."], "caution": "The crystal's structure or ground state is in some doubt; see the notes after the results.", "values": {"sites": {"Ir": {"isomer_shift_mm_per_s": 0.51, "quadrupole_splitting_mm_per_s": 0.02, "Vzz_1e21_V_per_m2": 0.158, "asymmetry": 0, "Vzz_axis": "along ⟨100⟩ (towards a neighbouring O)", "contact_hyperfine_field_T": null}}}, "structure": {"cell": {"a": 8.215}, "sites": [["Ra", "8c", 0.25, 0.25, 0.25], ["Zn", "4a", 0, 0, 0], ["Ir", "4b", 0.5, 0.5, 0.5], ["O", "24e", 0.2621, 0, 0]], "relaxed_in": "r²SCAN", "starting_structure": "a guess, made by putting other elements into another crystal's structure, with its cell estimated from like compounds, by learned potentials and a fit to DFT's volumes"}, "ground_state": {"method": "r²SCAN", "program": "dft", "energy_above_hull_meV_per_atom": 3, "magnetic_order": "antiferromagnetic"}, "notes_on_the_results": {"notes": ["The parameters are for atoms at rest. Velocities are for the γ ray of 73 keV. The splitting has the sign of eQVzz, for the ground level's tabulated quadrupole moment Q of +751 mb (Stone, IAEA, INDC(NDS)-0833, 2021).", "At Ir the calculation gives a contact hyperfine field of size 84.8 T.", "By Löwdin's projections in the DFT code, Ir's d orbitals hold 6.61 electrons, and dxy + dx²−y² − (dxz + dyz)/2 − dz² is 0.00, with z along the axis of Vzz. These counts move charge from anions to cations, so they compare only between sites with like neighbours, and to about 0.03 electron. A positive imbalance makes Vzz more positive, but uneven p orbitals, which aren't counted, often outweigh it.", "The isomer shift is against Ir metal, from the density at the nucleus by a straight line that is fitted to the measured shifts of 7 sites. So few sites make the known error itself unsure, and five of them are complex ions, which we calculated in salts of our own choice.", "The structure's symmetry would allow no gradient at Ir, but the magnetic order, or a distortion too slight to be shown, breaks that symmetry.", "The remaining notes are on the crystal's structure and ground state.", "Without a U, the gap in r²SCAN of a compound with moments on an open d shell can be several times too narrow."]}, "run_times": {"this_property": ["r²SCAN single point with electric field gradients (20 atoms, 150 k-points, spin-polarised): 1.9 min on 4 vCPUs (Intel Xeon).", "r²SCAN single point (20 atoms, 150 k-points, spin-polarised): 17 s on 16 vCPUs (Intel Xeon).", "Together these used 12 vCPU-minutes."]}}